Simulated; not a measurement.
{"formula": "PtZn5", "space_group": "P-62m", "property": "optical response and colour of a metal", "method": {"name": "r²SCAN", "program": "dft", "known_error": "In our tests on 21 metals, its reflectance near 633 nm missed the measured one by 4 percentage points in the median, but by 19 to 28 in copper, TiN and AuAl₂, and in an earlier test by 38 in VN."}, "notes": ["The spectrum is that of independent particles, without local fields or spin–orbit coupling. The free electrons' damping isn't calculated, but taken as 0.1 eV. The transitions between bands are smeared by 0.1 eV, and their lifetimes, which would smooth peaks and dips, are left out.", "A reflectance is a flat surface's at normal incidence, and the colour is that of its mirror reflection in daylight. They and ε are means over polarisations. The film is free-standing and has that mean ε, and the sunlight is AM1.5G. The sphere is far smaller than the wavelength, and a value for a range is a mean over photon energy. The dip is the lowest clear local minimum from 390 to 750 nm, and its place is only rough.", "The lowest plasmon is taken as the first energy at which ε₁ rises through zero with an ε₂ under 2, or under 5 if that zero is sharp. The strongest peak of energy loss can lie far higher. Over 8 eV ε₁ often grazes zero, so the plasmon can be many eV wide, and another zero could have counted. Its energy hasn't been tested against measurement."], "values": {"unscreened_plasma_energy_of_free_electrons_eV": 7.57, "least_unscreened_plasma_energy_over_polarisations_eV": 7.08, "polarisation_of_plasmon_and_onset": "along c", "lowest_plasmon_eV": 14.52, "interband_onset_eV": null, "reflectance_percent": {"450 nm": 59, "550 nm": 53, "633 nm": 61, "650 nm": 66}, "permittivity_at_633_nm": {"ε1": -8.6, "ε2": 12}, "dip_in_reflectance": {"wavelength_nm": 580, "reflectance_percent": 51}, "interband_ε2": {"0.5 eV": 38, "0.75 eV": 42, "1 eV": 41, "1.25 eV": 26, "1.5 eV": 18, "2 eV": 12, "3 eV": 18, "5 eV": 5.3}, "plasmonic_quality_−ε1/ε2_at_633_nm": 0.69, "colour_CIELAB": {"L*": 79, "a*": 4, "b*": -4, "C*": 5}, "sunlight_absorbed_by_an_opaque_piece_percent": 29, "daylight_through_a_10_nm_film_percent": 27, "width_of_hyperbolic_range_eV": 0.0, "absorption_of_a_small_sphere_in_water_um2_per_um3": {"400 to 700 nm": 14, "700 to 1350 nm": 3.4}, "mean_interband_ε2_from_800_to_2500_nm": 33}, "structure": {"cell": {"a": 4.751, "c": 4.29}, "sites": [["Pt", "1a", 0, 0, 0], ["Zn", "2c", "1/3", "2/3", 0], ["Zn", "3g", 0.3346, 0, 0.5]], "relaxed_in": "r²SCAN", "starting_structure": "a calculated one from the Alexandria database"}, "ground_state": {"method": "r²SCAN", "program": "dft", "energy_above_hull_meV_per_atom": 31, "magnetic_order": "none"}, "notes_on_the_results": {"notes": ["The free electrons' plasma energy is 7.57 eV (7.1 across c and 8.5 along c). The plasmon is given for light polarised along c, where the crystal conducts best. With the transitions between bands, the lowest plasmon lies at 14.52 eV, where that polarisation's ε₁ rises through zero and ε₂, with the free electrons' part, is 1.1.", "Up to 8 eV, the mean ε₂ of the transitions between bands has local peaks of 43 at 0.8 eV and 19 at 2.6 eV. For light polarised along c, the ε₂ of the transitions between bands is already over 1 at 0.3 eV, the lowest energy that is looked at, so no onset is given. A clear window, in which it stays under 1 just above the plasmon, is looked for only where the plasmon lies under 5 eV.", "At 633 nm, by axis, ε is −5.4 + 10i across c and −15 + 17i along c. Depending on the polarisation, it reflects 56% across c and 71% along c, a contrast of 15 points.", "Between 0.5 and 5 eV, a small sphere of it in water absorbs with its most prominent peak at 2.00 eV, where its cross-section for each volume is 17 μm² per μm³ and ε is −3.5 + 10i for the polarisation that absorbs most. By 5 eV that cross-section has risen further, to 91. The sphere's plasmon needs ε₁ near −3.5 and a small ε₂.", "From 2.09 eV to 2.46 eV, ε₁ is negative for one polarisation and positive for another. But to count as hyperbolic it has to be larger in size than ε₂ in both, and no such range is 0.05 eV wide. Within that stretch it comes nearest at 2.20 eV, where ε is 2.8 + 16i across c and −8.4 + 16i along c."]}, "run_times": {"this_property": ["r²SCAN single point with independent-particle optics (6 atoms, 810 k-points, 32 empty bands): 19 min on 4 vCPUs (AMD EPYC)."]}}